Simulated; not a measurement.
{"property": "migration barrier of a dopant or an impurity", "host": "NiSi", "host_structure": "orthorhombic", "guest": "V", "defect": "V on a site of Ni, paired with a vacancy of Ni", "definition": "The highest point of the lowest path that was found on which the guest can travel without end in at least one direction, counted from the defect's lowest form (a form is a relaxed local minimum). As for diffusion in equilibrium, the path needn't pass through that form, though a guest that starts there has to get out of it first. Only paths on which the vacancy stays within 4.3 Å of the guest's site count, so the path has any way that the vacancy needs round the guest as well as their exchange. At most one host atom may be on a site of another element, and it has to stay near the guest. It leaves out the energy to form the vacancy.", "method": "Plane-wave PAW DFT in our DFT code, on the host's r²SCAN lattice, with the supercell fixed and all atoms free. Forms were relaxed from many starts and joined by climbing-image elastic bands, in r²SCAN at 420 eV, in 96 sites with 2×2×2 k-points. In all it took 34 relaxations and 53 bands in r²SCAN. r²SCAN's barrier is from single points on the deciding structures, at 520 eV with 4×4×4 k-points. The moments were free, from one start in which none was reversed. There is no zero-point, thermal, spin–orbit or added dispersion term.", "known_errors": "r²SCAN missed 10 measured activation energies of solutes in Cu and Al by 0.23 eV on average (at worst 0.56 too low). No other host was checked. The search can miss a lower form or path. A second one, with other random starts and twice the effort, moved 3 of 97 barriers by over 0.1 eV. VASP, on the same structures, came within 0.02 eV of 18 r²SCAN barriers of closed-shell defects in hosts with a gap, on average, and 0.11 at worst.", "doubts": ["Some of these results are doubtful; see the notes after them."], "migration_barrier_eV": {"r2SCAN": 2.21}, "r2SCAN_barrier_is_for_travel": "along [0 1 0]", "highest_hop_in_which_the_guest_moves": {"top_over_the_lowest_form_eV": {"r2SCAN": 1.51}, "top_over_its_own_lower_end_in_r2SCAN_as_relaxed_eV": 1.4}, "directions": {"about": "These are r²SCAN's as relaxed, and those by extent count from form A. Directions and planes are in the conventional cell, and stand for their equivalents, which together may span more dimensions than one path does. All but the lowest had a lighter search, and so are upper bounds.", "r2SCAN_barriers_by_extent_of_travel_eV": {"along [0 1 0]": 2.23, "in all three dimensions": 2.58}}, "path": {"about": "Structures and energies here are r²SCAN's as relaxed, before the final single points, and energies count from form A. A letter stands for all of a form's copies by symmetry, and a hop may be taken either way. Up to five of the lowest forms are listed, with those on the path. Other atoms than those named may lie well off their sites.", "forms": {"A": {"r2SCAN_energy_eV": 0.0, "is": "V on a site of Ni, with a site of Ni empty 4.1 Å from its own. Nearest to the guest are 6 Si at 2.33 to 2.47 Å and 4 Ni at 2.60 to 2.78 Å."}, "B": {"r2SCAN_energy_eV": 0.0, "is": "V on a site of Ni, with a site of Ni empty 4.3 Å from its own. Nearest to the guest are 6 Si at 2.33 to 2.49 Å and 4 Ni at 2.59 to 2.78 Å."}, "C": {"r2SCAN_energy_eV": 0.08, "is": "V on a site of Ni, with a site of Ni empty 4.1 Å from its own. Nearest to the guest are 6 Si at 2.33 to 2.47 Å and 4 Ni at 2.58 to 2.77 Å."}, "D": {"r2SCAN_energy_eV": 0.08, "is": "V on a site of Ni, with a site of Ni empty 4.3 Å from its own. Nearest to the guest are 6 Si at 2.34 to 2.45 Å and 4 Ni at 2.63 to 2.76 Å."}, "E": {"r2SCAN_energy_eV": 0.08, "is": "V on a site of Ni, with a site of Ni empty 4.2 Å from its own. Nearest to the guest are 6 Si at 2.38 to 2.47 Å and 4 Ni at 2.65 to 2.75 Å."}, "F": {"r2SCAN_energy_eV": 0.09, "is": "V on a site of Ni, with a site of Ni empty 2.7 Å from its own. Nearest to the guest are 6 Si at 2.35 to 2.47 Å and 3 Ni at 2.62 to 2.76 Å."}, "G": {"r2SCAN_energy_eV": 1.68, "is": "V 0.3 Å from a site of Ni, with a site of Ni empty 2.7 Å from its own. Nearest to the guest are 7 Si at 2.39 to 2.69 Å and 3 Ni at 2.74 to 2.96 Å."}}, "hops": [{"hop": 1, "between": ["F", "A"], "largest_moves": "Ni by 2.7 Å", "r2SCAN_energies_along_it_eV": [0.09, 0.53, 1.5, 2.19, 2.09, 1.78, 0.9, 0.31, 0.0]}, {"hop": 2, "between": ["F", "G"], "largest_moves": "Ni by 2.1 Å", "r2SCAN_energies_along_it_eV": [0.09, 0.51, 1.7, 2.23, 2.07, 1.77, 1.68], "is_the_highest": true}, {"hop": 3, "between": ["F", "F"], "largest_moves": "V by 2.4 Å", "r2SCAN_energies_along_it_eV": [0.09, 0.33, 1.09, 1.5, 1.32, 0.7, 0.23, 0.09]}], "a_sequence_of_hops_that_repeats": [1, 2, 2, 3, 1], "at_the_highest_saddle": "Nearest to the guest are 6 Si at 2.40 to 2.52 Å, 3 Ni at 2.72 to 2.87 Å and 1 Si at 2.76 Å."}, "r2SCAN_as_relaxed_by_sites_in_the_supercell_eV": {"96": 2.23}, "structures": {"about": "The cells are the host's r²SCAN ones. The atoms are those within 4.5 Å of the guest, in Å from it, as r²SCAN relaxed them. The saddle needn't lie beside the lowest form.", "space_group": "Pnma (62)", "conventional_cell_ang": [[5.101, 0.0, 0.0], [0.0, 3.352, 0.0], [0.0, 0.0, 5.566]], "supercell_ang": [[0.0, 0.0, -11.131], [0.0, -10.057, -5.566], [-10.202, 0.0, -5.566]], "lowest_form": ["V 0.00 0.00 0.00", "Si -1.83 -0.04 -1.45", "Si -1.04 1.60 1.48", "Si -1.04 -1.65 1.46", "Si 1.61 -1.79 -0.44", "Si 0.78 -0.02 2.33", "Si 1.63 1.74 -0.65", "Ni 2.49 0.01 0.75", "Ni -0.18 1.72 -2.01", "Ni -0.15 -1.79 -1.99", "Ni -2.66 -0.04 0.79", "Ni -0.08 3.21 0.16", "Si 0.81 -0.01 -3.11", "Ni -0.09 -3.30 0.17", "Si 3.36 0.06 -1.45", "Ni 2.41 -1.66 -2.63", "Si -3.60 1.66 -0.44", "Si -1.78 3.32 -1.35", "Si -3.62 -1.72 -0.45", "Ni -0.16 1.65 3.67", "Ni -0.15 -1.72 3.65", "Si -1.78 -3.38 -1.36", "Ni 2.38 1.63 2.96", "Si 0.80 3.31 2.36", "Ni 2.38 -1.70 2.94", "Ni -2.74 1.67 -2.66", "Ni -2.74 -1.73 -2.66", "Si 0.81 -3.40 2.38", "Ni 2.48 3.32 0.85", "Ni -2.64 3.31 0.85", "Ni 2.49 -3.45 0.86", "Ni -2.71 1.64 2.97", "Ni -2.71 -1.71 2.96", "Ni -2.64 -3.37 0.84"], "highest_saddle": ["V 0.00 0.00 0.00", "Si 1.62 -1.72 -0.40", "Si -2.03 0.02 -1.28", "Si 1.63 1.73 -0.41", "Si -0.99 1.61 1.55", "Si -0.98 -1.61 1.56", "Si 0.82 0.00 2.38", "Ni 2.57 0.01 0.90", "Si 1.25 0.23 -2.45", "Ni -2.63 -0.01 0.91", "Ni -0.58 -0.73 -2.71", "Ni -0.02 3.23 0.29", "Ni -0.02 -3.25 0.32", "Si 3.50 0.02 -1.30", "Si -1.62 -3.24 -1.28", "Si -1.63 3.26 -1.30", "Ni 2.50 -1.73 -2.53", "Si -3.57 -1.74 -0.34", "Si -3.58 1.73 -0.31", "Ni -0.11 1.66 3.75", "Ni 2.63 1.89 -2.52", "Ni -0.12 -1.65 3.78", "Ni -2.79 1.75 -2.53", "Ni -2.78 -1.76 -2.56", "Si -0.93 1.65 -3.77", "Ni 2.42 1.68 3.07", "Ni 2.41 -1.67 3.08", "Si 0.83 3.38 2.52", "Si 0.84 -3.38 2.53", "Ni 2.52 3.37 0.99", "Ni -2.55 -3.35 0.95", "Ni -2.56 3.37 0.94", "Ni 2.51 -3.39 0.98", "Ni -2.65 1.69 3.06", "Ni -2.65 -1.67 3.08", "Si 0.73 -3.11 -3.11"]}, "notes_on_the_results": {"doubts": ["The search reached its limit of time before it had tried every likely hop, so a lower path is likelier than usual."]}, "warnings_in_any_run_including_those_set_aside": {"cutoff_below_recommended": "The cutoff of 420 eV is below the recommended 500 eV.", "lost_moment": "At image 2: An atom or the cell lost its initial magnetic moment.", "changed_spin": "The magnetic moment of an atom or the cell changed by 1.0 Bohr magnetons between two SCF runs.", "neb_electronic_states": "The barrier may be based on energies from two different electronic states.", "neb_end_point": "The last end point is at least 1.571 eV higher than another geometry on the same side of the energy maximum, so the barrier from this end point is underestimated.", "changed_orbitals": "An atom's p, d or f electrons moved to other orbitals or atoms between two SCF runs."}, "run_times": ["a stretch of the search, which is many r²SCAN relaxations and elastic bands, in our DFT code, 11 runs (95 atoms): 2,613 to 7,094 s each on 16 vCPUs (AMD EPYC).", "r²SCAN single point, at the higher cutoff and on the finer mesh, in our DFT code, 5 runs (95 atoms): 355 to 510 s each on 16 vCPUs (AMD EPYC)."]}